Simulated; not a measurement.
{"material": "an amorphous solid of 21.0% Se, 79.0% Te by atoms", "nominal_atomic_percent": {"Se": 21.0, "Te": 79.0}, "how_its_cells_were_made": "A learned potential (a NEP) cooled 6 melts of about 100 atoms (starting temperature 1200 K) at 0.7 K/ps, under 0.3 GPa, and another, PET-MAD, annealed them. VASP, in r²SCAN+rVV10 without spin, then relaxed each glass's atoms and volume at 0 K. The melts were cooled under a load, which was chosen to bring six trial glasses near their measured densities. So fast a quench leaves more disorder than a real glass has, and the composition may really crystallise or unmix.", "cell": "Number 1 of 6. One cell's values scatter about the glass's.", "atoms_in_the_cell": {"Se": 21, "Te": 79}, "structure": {"method": "A learned potential's quench, last relaxed in r²SCAN+rVV10 by our DFT code.", "cubic_cell_side_angstrom": 15.244, "positions_angstrom": {"Se": [[8.44, 7.62, 2.77], [3.63, 9.91, 2.66], [13.62, 5.93, 2.2], [9.28, 2.37, 0.23], [0.77, 12.17, 0.59], [3.25, 6.71, 13.12], [9.37, 13.45, 0.96], [1.54, 1.91, 12.91], [11.44, 5.39, 1.4], [2.02, 10.48, 10.95], [0.64, 8.76, 7.7], [6.36, 8.58, 3.51], [10.44, 13.79, 12.94], [0.73, 2.13, 1.65], [0.46, 5.52, 8.59], [10.2, 6.5, 10.11], [1.72, 0.76, 6.57], [12.71, 11.44, 10.89], [4.71, 6.21, 1.66], [10.7, 1.56, 1.95], [0.28, 8.09, 4.47]], "Te": [[3.82, 2.62, 12.03], [3.54, 4.98, 8.32], [6.53, 2.8, 3.21], [11.68, 9.46, 4.17], [5.73, 15.18, 8.44], [2.62, 5.32, 2.97], [10.06, 1.89, 11.46], [12.36, 5.26, 9.74], [5.86, 3.92, 7.15], [11.71, 12.22, 1.25], [1.39, 7.92, 9.94], [2.56, 2.6, 4.92], [8.56, 13.04, 10.89], [14.85, 5.48, 12.66], [5.46, 0.61, 5.71], [4.22, 4.45, 14.07], [7.02, 12.32, 8.46], [9.19, 14.98, 2.96], [12.88, 6.21, 7.08], [9.85, 2.58, 8.8], [6.15, 14.76, 0.15], [0.77, 14.1, 3.8], [10.56, 3.91, 4.5], [0.15, 3.21, 9.65], [6.84, 10.29, 5.36], [7.47, 7.05, 13.82], [5.91, 7.44, 11.39], [4.27, 7.73, 8.69], [2.58, 12.62, 7.34], [4.62, 11.86, 1.2], [14.11, 0.13, 11.41], [2.68, 7.34, 4.87], [14.05, 3.38, 3.03], [9.55, 9.74, 1.91], [6.95, 7.81, 7.38], [13.39, 7.69, 11.73], [5.84, 10.22, 12.12], [4.49, 13.75, 4.21], [6.88, 15.21, 11.38], [10.87, 12.43, 7.11], [2.13, 0.31, 14.89], [13.21, 9.22, 7.86], [1.06, 6.8, 14.6], [2.41, 1.74, 8.83], [13.02, 9.01, 1.72], [13.57, 0.09, 4.29], [4.38, 1.64, 0.7], [10.21, 9.41, 7.31], [0.36, 4.22, 5.22], [11.82, 13.92, 10.81], [5.1, 13.85, 13.05], [2.73, 11.43, 14.38], [13.71, 0.72, 7.01], [3.78, 8.33, 0.56], [6.13, 6.05, 5.31], [4.65, 11.19, 9.8], [1.02, 12.44, 9.65], [13.46, 12.17, 8.12], [0.38, 9.78, 2.43], [9.86, 8.84, 13.24], [14.1, 2.39, 15.08], [11.03, 0.11, 7.25], [11.25, 5.72, 14.12], [8.37, 4.54, 12.81], [13.05, 15.06, 0.21], [12.0, 11.02, 13.43], [8.15, 10.42, 14.71], [8.4, 5.1, 8.7], [14.83, 13.7, 13.72], [14.29, 9.34, 13.84], [10.28, 6.27, 6.02], [6.88, 12.49, 3.55], [8.5, 2.31, 5.29], [11.84, 12.31, 4.06], [6.56, 4.27, 10.79], [7.98, 4.23, 1.43], [8.53, 9.87, 9.46], [0.91, 11.75, 5.25], [12.17, 3.42, 12.62]]}}, "density": {"method": "The volume that VASP's r²SCAN+rVV10 gave after the learned potential's quench.", "known_error": "It was about 4% under the measured density in 32 chalcogenide glasses and films.", "g_per_cm3": 5.5}, "thermal_conductivity": {"method": "Calculated by the harmonic theory of Allen and Feldman, in r²SCAN+rVV10 without spin, by our plane-wave PAW DFT code. That relaxed the cell's atoms again at its volume, to 0.003 eV/Å, and found its force constants by perturbation theory, at 300 eV and Γ. They were interpolated to 4×4×4 wavevectors. The long-ranged forces of the Born charges are left out in this cell, and the levels there are smeared by 0.05 eV. A mode's diffusivity sums its couplings to the others by the heat flux, and we gave that sum's delta function a Gaussian's standard deviation of 0.27 meV, which is four spacings of the lower half of the modes. The modes have Bose–Einstein statistics, and the structure is frozen at every temperature. Anharmonicity, the long free paths of sound waves, any electrons' heat and a film's interfaces are left out.", "known_error": "It usually reads low, and it failed its check on changes. For about 35 chalcogenide glasses and films at room temperature, it gave a median of about 0.75 of the measured value, and 0.6 to 1.15 for eight in ten. Most bulk selenides read about 0.7, as did Ge₂Sb₂Te₅, the best-measured film, while one laboratory's films and two Te-rich glasses mostly read high. It followed the changes among bulk Ge–Ga–Se glasses, but among like tellurides it did worse than assuming none. Other temperatures are unchecked, and many such glasses soften or crystallise below 600 K.", "at_300_k_w_per_m_k": 0.142, "along_x_y_and_z_at_300_k_w_per_m_k": [0.142, 0.157, 0.126], "by_temperature_w_per_m_k": {"100 K": 0.134, "150 K": 0.139, "200 K": 0.14, "250 K": 0.141, "300 K": 0.142, "400 K": 0.142, "500 K": 0.142, "600 K": 0.142}, "notes_on_the_results": {"cautions": ["Its response to a field was very uneven, or off by over 10% by the program's estimate, so it was run again without the field."]}}, "run_times": ["r²SCAN+rVV10 relaxation, perturbation theory with a field and Allen–Feldman sums in our DFT code (100 atoms): 3,786 s on 16 vCPUs (AMD EPYC).", "r²SCAN+rVV10 relaxation, perturbation theory and Allen–Feldman sums in our DFT code (100 atoms): 3,120 s on 16 vCPUs (AMD EPYC)."]}